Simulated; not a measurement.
{"material": "amorphous HfTiO₄ on 4H-SiC", "family": "amorphous insulators on GaN and silicon carbide", "design": {"channel": "4H-SiC", "host": "Hf", "guest": "Ti", "share": 0.5, "nitrogen": 0}, "what": "one periodic stack of amorphous HfTiO₄ and 4H-SiC(0001), with two interfaces", "formula": "Hf16Ti16C120H24O76Si120", "method": "Quenched from the melt with the learned potential PET-MAD, and partly relaxed in r²SCAN with the channel's inner planes held. The barriers use this stack's line-up, HSE06 edges for the channel, and dielectric-dependent PBE0 edges for the vibrating glass. The channel is two mirrored halves, whose backs are capped with hydrogen and face each other across a gap.", "check_against_measurements": {"summary": "Barriers for holes were compared with 18 photoemission values from three groups, mostly of simple oxides on GaN. A change of insulator within one group's values was 0.63 eV off, against 1.03 eV for predicting no change, but among the metal oxides alone it was hardly better than predicting no change. Barriers for electrons failed the same check (1.6 eV off, no better than no change), and oxynitrides, the interface's own dipole and the other properties are unchecked.", "properties": {"barrier for holes": {"bar": "missed, with an error in a change of 0.63 eV, where 0.5 was allowed and predicting no change gives 1.03", "least_change_taken_as_resolved": "0.65 eV"}}, "failed": {"barrier for electrons": "an error in a change of 1.63 eV, against a bar of 0.50 and 1.60 for predicting no change"}}, "known_limit": "Against 12 measured cases on GaN and SiC, ten of this method's conduction edges were within about 0.8 eV, as often high as low. MgO's was about 3 eV too low, and that of an oxide of Al and Ti 1.5 eV too high. So a change in the barrier for electrons between insulators was no better than predicting none.", "caveats": ["By our own rule, a cell is partly crystallised if its cations' strongest Bragg peak is over half a perfect crystal's. Glassy ones have 0.15 to 0.4 of it, and some lie between.", "The hybrid's gaps of these glasses can miss those of real films by about 2 eV either way. Silica's is 9.9 eV against a measured 8.9 (Afanas'ev and Stesmans, 2000), and MgO's barriers on GaN are 2.3 eV for holes and 0.1 for electrons, against a measured 1.2 and 2.8 (Supardan and colleagues, 2019)."], "against_photoemission": "This very pair wasn't compared. In the check's Al₂Hf₂O₇ on 4H-SiC, the insulator's conduction edge over the channel's valence edge is 0.24 eV below one group's measured value, and the barrier for holes is 1.01 eV above one group's measured value. In the check's HfO₂ on 4H-SiC, the insulator's conduction edge over the channel's valence edge is 0.23 eV above one group's measured value, and the barrier for holes is 0.57 eV above one group's measured value. This design may miss by another amount.", "quench_ps": 13.8, "partly_crystallised": false, "strongest_bragg_peak_of_the_cations": 0.251, "barriers_ev": {"electrons": -0.061, "holes": 2.058}, "r2scan_gap_at_one_k_point_ev": 1.869, "largest_force_left_ev_angstrom": 0.062, "structure_from_learned_potential": {"lattice_angstrom": [[9.228, 5.328, 0.0], [-9.228, 5.328, 0.0], [0.0, 0.0, 43.156]], "sites_fractional": [["Si", 0.0005, 0.5, 0.6355], ["Si", 0.164, 0.837, 0.6354], ["Si", 0.9958, 0.9983, 0.6343], ["Si", 0.1682, 0.3324, 0.6349], ["Si", 0.336, 0.6648, 0.6351], ["Si", 0.34, 0.1672, 0.6352], ["Si", 0.4986, 0.4963, 0.6357], ["Si", 0.6655, 0.8345, 0.6353], ["Si", 0.4947, 0.9917, 0.6342], ["Si", 0.6697, 0.336, 0.6354], ["Si", 0.8368, 0.6677, 0.6353], ["Si", 0.8321, 0.1634, 0.6354], ["C", 0.1688, 0.6687, 0.6221], ["C", 0.3324, 0.9991, 0.6201], ["C", 0.1684, 0.1648, 0.6217], ["C", 0.3341, 0.4986, 0.6202], ["C", 0.4993, 0.8295, 0.6194], ["C", 0.5031, 0.3344, 0.6202], ["C", 0.6663, 0.6655, 0.6222], ["C", 0.8316, 0.9991, 0.6196], ["C", 0.6645, 0.165, 0.622], ["C", 0.8346, 0.5004, 0.6202], ["C", 0.9985, 0.8338, 0.6195], ["C", 0.0, 0.3319, 0.6212], ["Si", 0.1672, 0.6673, 0.5774], ["Si", 0.3329, 0.9998, 0.5766], ["Si", 0.167, 0.1662, 0.5771], ["Si", 0.3337, 0.5, 0.5767], ["Si", 0.4998, 0.8324, 0.5763], ["Si", 0.5007, 0.3338, 0.5767], ["Si", 0.6665, 0.6664, 0.5774], ["Si", 0.8328, 0.9997, 0.5765], ["Si", 0.6662, 0.1665, 0.5773], ["Si", 0.8334, 0.5001, 0.5767], ["Si", 0.9995, 0.8333, 0.5764], ["Si", 0.9999, 0.333, 0.5771], ["C", 0.1667, 0.5, 0.5622], ["C", 0.3333, 0.8333, 0.5622], ["C", 0.1667, 1.0, 0.5622], ["C", 0.3333, 0.3333, 0.5622], ["C", 0.5, 0.6667, 0.5622], ["C", 0.5, 0.1667, 0.5622], ["C", 0.6667, 0.5, 0.5622], ["C", 0.8333, 0.8333, 0.5622], ["C", 0.6667, 1.0, 0.5622], ["C", 0.8333, 0.3333, 0.5622], ["C", 0.0, 0.6667, 0.5622], ["C", 0.0, 0.1667, 0.5622], ["Si", 0.1667, 0.5, 0.5183], ["Si", 0.3333, 0.8333, 0.5183], ["Si", 0.1667, 1.0, 0.5183], ["Si", 0.3333, 0.3333, 0.5183], ["Si", 0.5, 0.6667, 0.5183], ["Si", 0.5, 0.1667, 0.5183], ["Si", 0.6667, 0.5, 0.5183], ["Si", 0.8333, 0.8333, 0.5183], ["Si", 0.6667, 1.0, 0.5183], ["Si", 0.8333, 0.3333, 0.5183], ["Si", 0.0, 0.6667, 0.5183], ["Si", 0.0, 0.1667, 0.5183], ["C", 0.1667, 0.6667, 0.5037], ["C", 0.3333, 0.0, 0.5037], ["C", 0.1667, 0.1667, 0.5037], ["C", 0.3333, 0.5, 0.5037], ["C", 0.5, 0.8333, 0.5037], ["C", 0.5, 0.3333, 0.5037], ["C", 0.6667, 0.6667, 0.5037], ["C", 0.8333, 0.0, 0.5037], ["C", 0.6667, 0.1667, 0.5037], ["C", 0.8333, 0.5, 0.5037], ["C", 0.0, 0.8333, 0.5037], ["C", 0.0, 0.3333, 0.5037], ["Si", 0.1667, 0.6667, 0.46], ["Si", 0.3333, 0.0, 0.46], ["Si", 0.1667, 0.1667, 0.46], ["Si", 0.3333, 0.5, 0.46], ["Si", 0.5, 0.8333, 0.46], ["Si", 0.5, 0.3333, 0.46], ["Si", 0.6667, 0.6667, 0.46], ["Si", 0.8333, 0.0, 0.46], ["Si", 0.6667, 0.1667, 0.46], ["Si", 0.8333, 0.5, 0.46], ["Si", 0.0, 0.8333, 0.46], ["Si", 0.0, 0.3333, 0.46], ["C", 1.0, 0.5, 0.4455], ["C", 0.1667, 0.8333, 0.4455], ["C", 0.0, 0.0, 0.4455], ["C", 0.1667, 0.3333, 0.4455], ["C", 0.3333, 0.6667, 0.4455], ["C", 0.3333, 0.1667, 0.4455], ["C", 0.5, 0.5, 0.4455], ["C", 0.6667, 0.8333, 0.4455], ["C", 0.5, 1.0, 0.4455], ["C", 0.6667, 0.3333, 0.4455], ["C", 0.8333, 0.6667, 0.4455], ["C", 0.8333, 0.1667, 0.4455], ["Si", 1.0, 0.5, 0.4016], ["Si", 0.1667, 0.8333, 0.4016], ["Si", 0.0, 0.0, 0.4016], ["Si", 0.1667, 0.3333, 0.4016], ["Si", 0.3333, 0.6667, 0.4016], ["Si", 0.3333, 0.1667, 0.4016], ["Si", 0.5, 0.5, 0.4016], ["Si", 0.6667, 0.8333, 0.4016], ["Si", 0.5, 1.0, 0.4016], ["Si", 0.6667, 0.3333, 0.4016], ["Si", 0.8333, 0.6667, 0.4016], ["Si", 0.8333, 0.1667, 0.4016], ["C", 0.1667, 0.6667, 0.387], ["C", 0.3333, 0.0, 0.387], ["C", 0.1667, 0.1667, 0.387], ["C", 0.3333, 0.5, 0.387], ["C", 0.5, 0.8333, 0.387], ["C", 0.5, 0.3333, 0.387], ["C", 0.6667, 0.6667, 0.387], ["C", 0.8333, 0.0, 0.387], ["C", 0.6667, 0.1667, 0.387], ["C", 0.8333, 0.5, 0.387], ["C", 0.0, 0.8333, 0.387], ["C", 0.0, 0.3333, 0.387], ["H", 0.1667, 0.6667, 0.3622], ["H", 0.3333, 0.0, 0.3622], ["H", 0.1667, 0.1667, 0.3622], ["H", 0.3333, 0.5, 0.3622], ["H", 0.5, 0.8333, 0.3622], ["H", 0.5, 0.3333, 0.3622], ["H", 0.6667, 0.6667, 0.3622], ["H", 0.8333, 0.0, 0.3622], ["H", 0.6667, 0.1667, 0.3622], ["H", 0.8333, 0.5, 0.3622], ["H", 0.0, 0.8333, 0.3622], ["H", 0.0, 0.3333, 0.3622], ["Si", 0.9966, 0.5016, 0.9994], ["Si", 0.166, 0.8389, 0.9993], ["Si", 0.9966, 0.0017, 0.0004], ["Si", 0.1679, 0.3389, 0.0001], ["Si", 0.3312, 0.6689, 0.0005], ["Si", 0.3329, 0.1684, 0.9999], ["Si", 0.5002, 0.5039, 0.9982], ["Si", 0.6644, 0.8375, 0.9996], ["Si", 0.4941, 0.0016, 0.0009], ["Si", 0.6672, 0.3373, 0.9999], ["Si", 0.8343, 0.6674, 0.9996], ["Si", 0.8318, 0.1674, 0.0], ["C", 0.1634, 0.6691, 0.0136], ["C", 0.3301, 0.0021, 0.0155], ["C", 0.1658, 0.1697, 0.0138], ["C", 0.3348, 0.5034, 0.0145], ["C", 0.498, 0.8363, 0.0152], ["C", 0.4997, 0.3366, 0.0135], ["C", 0.6672, 0.6696, 0.0132], ["C", 0.8313, 0.0021, 0.0149], ["C", 0.6646, 0.1686, 0.0138], ["C", 0.8322, 0.5016, 0.0151], ["C", 0.9989, 0.835, 0.0146], ["C", 0.9989, 0.3357, 0.014], ["Si", 0.1658, 0.6672, 0.0579], ["Si", 0.3325, 1.0, 0.0586], ["Si", 0.1666, 0.1672, 0.058], ["Si", 0.334, 0.5006, 0.0581], ["Si", 0.4997, 0.8338, 0.0584], ["Si", 0.5, 0.3342, 0.0578], ["Si", 0.6667, 0.6671, 0.0576], ["Si", 0.8328, 0.0002, 0.0584], ["Si", 0.6663, 0.167, 0.0581], ["Si", 0.8332, 0.5004, 0.0584], ["Si", 0.9998, 0.8333, 0.0582], ["Si", 0.9999, 0.3339, 0.0581], ["C", 0.1667, 0.5, 0.0728], ["C", 0.3333, 0.8333, 0.0728], ["C", 0.1667, 1.0, 0.0728], ["C", 0.3333, 0.3333, 0.0728], ["C", 0.5, 0.6667, 0.0728], ["C", 0.5, 0.1667, 0.0728], ["C", 0.6667, 0.5, 0.0728], ["C", 0.8333, 0.8333, 0.0728], ["C", 0.6667, 1.0, 0.0728], ["C", 0.8333, 0.3333, 0.0728], ["C", 0.0, 0.6667, 0.0728], ["C", 0.0, 0.1667, 0.0728], ["Si", 0.1667, 0.5, 0.1167], ["Si", 0.3333, 0.8333, 0.1167], ["Si", 0.1667, 1.0, 0.1167], ["Si", 0.3333, 0.3333, 0.1167], ["Si", 0.5, 0.6667, 0.1167], ["Si", 0.5, 0.1667, 0.1167], ["Si", 0.6667, 0.5, 0.1167], ["Si", 0.8333, 0.8333, 0.1167], ["Si", 0.6667, 1.0, 0.1167], ["Si", 0.8333, 0.3333, 0.1167], ["Si", 0.0, 0.6667, 0.1167], ["Si", 0.0, 0.1667, 0.1167], ["C", 0.1667, 0.6667, 0.1313], ["C", 0.3333, 0.0, 0.1313], ["C", 0.1667, 0.1667, 0.1313], ["C", 0.3333, 0.5, 0.1313], ["C", 0.5, 0.8333, 0.1313], ["C", 0.5, 0.3333, 0.1313], ["C", 0.6667, 0.6667, 0.1313], ["C", 0.8333, 0.0, 0.1313], ["C", 0.6667, 0.1667, 0.1313], ["C", 0.8333, 0.5, 0.1313], ["C", 0.0, 0.8333, 0.1313], ["C", 0.0, 0.3333, 0.1313], ["Si", 0.1667, 0.6667, 0.175], ["Si", 0.3333, 0.0, 0.175], ["Si", 0.1667, 0.1667, 0.175], ["Si", 0.3333, 0.5, 0.175], ["Si", 0.5, 0.8333, 0.175], ["Si", 0.5, 0.3333, 0.175], ["Si", 0.6667, 0.6667, 0.175], ["Si", 0.8333, 0.0, 0.175], ["Si", 0.6667, 0.1667, 0.175], ["Si", 0.8333, 0.5, 0.175], ["Si", 0.0, 0.8333, 0.175], ["Si", 0.0, 0.3333, 0.175], ["C", 1.0, 0.5, 0.1895], ["C", 0.1667, 0.8333, 0.1895], ["C", 0.0, 0.0, 0.1895], ["C", 0.1667, 0.3333, 0.1895], ["C", 0.3333, 0.6667, 0.1895], ["C", 0.3333, 0.1667, 0.1895], ["C", 0.5, 0.5, 0.1895], ["C", 0.6667, 0.8333, 0.1895], ["C", 0.5, 1.0, 0.1895], ["C", 0.6667, 0.3333, 0.1895], ["C", 0.8333, 0.6667, 0.1895], ["C", 0.8333, 0.1667, 0.1895], ["Si", 1.0, 0.5, 0.2334], ["Si", 0.1667, 0.8333, 0.2334], ["Si", 0.0, 0.0, 0.2334], ["Si", 0.1667, 0.3333, 0.2334], ["Si", 0.3333, 0.6667, 0.2334], ["Si", 0.3333, 0.1667, 0.2334], ["Si", 0.5, 0.5, 0.2334], ["Si", 0.6667, 0.8333, 0.2334], ["Si", 0.5, 1.0, 0.2334], ["Si", 0.6667, 0.3333, 0.2334], ["Si", 0.8333, 0.6667, 0.2334], ["Si", 0.8333, 0.1667, 0.2334], ["C", 0.1667, 0.6667, 0.248], ["C", 0.3333, 0.0, 0.248], ["C", 0.1667, 0.1667, 0.248], ["C", 0.3333, 0.5, 0.248], ["C", 0.5, 0.8333, 0.248], ["C", 0.5, 0.3333, 0.248], ["C", 0.6667, 0.6667, 0.248], ["C", 0.8333, 0.0, 0.248], ["C", 0.6667, 0.1667, 0.248], ["C", 0.8333, 0.5, 0.248], ["C", 0.0, 0.8333, 0.248], ["C", 0.0, 0.3333, 0.248], ["H", 0.1667, 0.6667, 0.2728], ["H", 0.3333, 0.0, 0.2728], ["H", 0.1667, 0.1667, 0.2728], ["H", 0.3333, 0.5, 0.2728], ["H", 0.5, 0.8333, 0.2728], ["H", 0.5, 0.3333, 0.2728], ["H", 0.6667, 0.6667, 0.2728], ["H", 0.8333, 0.0, 0.2728], ["H", 0.6667, 0.1667, 0.2728], ["H", 0.8333, 0.5, 0.2728], ["H", 0.0, 0.8333, 0.2728], ["H", 0.0, 0.3333, 0.2728], ["O", 0.3298, 0.0209, 0.8499], ["O", 0.5115, 0.6794, 0.818], ["Ti", 0.1319, 0.183, 0.7343], ["O", 0.322, 0.3434, 0.9034], ["Ti", 0.0063, 0.8589, 0.698], ["O", 0.3579, 0.8853, 0.9086], ["O", 0.3379, 0.1577, 0.9621], ["O", 0.2536, 0.7216, 0.8525], ["O", 0.2629, 0.6929, 0.7286], ["O", 0.8454, 0.8336, 0.8418], ["O", 0.9026, 0.5412, 0.7891], ["Ti", 0.7945, 0.0015, 0.701], ["O", 0.3641, 0.0324, 0.7787], ["O", 0.1108, 0.4278, 0.7841], ["Ti", 0.0933, 0.6192, 0.8787], ["O", 0.8876, 0.3912, 0.735], ["O", 0.9913, 0.4991, 0.6728], ["O", 0.0795, 0.8541, 0.7882], ["O", 0.4817, 0.4753, 0.6743], ["Hf", 0.1973, 0.8332, 0.7491], ["O", 0.8289, 0.1633, 0.9621], ["O", 0.1851, 0.3439, 0.6728], ["Hf", 0.2949, 0.5841, 0.764], ["O", 0.9466, 0.2564, 0.8245], ["O", 0.0955, 0.1245, 0.8453], ["O", 0.375, 0.1798, 0.6726], ["Hf", 0.8631, 0.5105, 0.7044], ["O", 0.9464, 0.4781, 0.8581], ["O", 0.947, 0.1223, 0.7286], ["Hf", 0.9855, 0.8483, 0.9342], ["O", 0.6705, 0.509, 0.7212], ["Hf", 0.3988, 0.2383, 0.7684], ["Ti", 0.8287, 0.4683, 0.9353], ["Hf", 0.2154, 0.8482, 0.8212], ["O", 0.1654, 0.0002, 0.9086], ["O", 0.0233, 0.2068, 0.9124], ["Ti", 0.6016, 0.8733, 0.8089], ["O", 0.5286, 0.8932, 0.8472], ["Ti", 0.826, 0.1475, 0.9206], ["O", 0.4775, 0.6415, 0.7295], ["Ti", 0.8478, 0.2781, 0.8588], ["O", 0.6298, 0.9764, 0.7227], ["Ti", 0.5478, 0.0551, 0.7552], ["O", 0.0278, 0.747, 0.846], ["O", 0.5083, 0.8764, 0.7753], ["Hf", 0.5282, 0.4868, 0.8202], ["O", 0.1725, 0.1832, 0.7751], ["O", 0.6983, 0.1748, 0.7778], ["O", 0.5291, 0.2179, 0.7342], ["Ti", 0.1735, 0.3722, 0.9213], ["Hf", 0.2766, 0.1597, 0.8728], ["Hf", 0.1732, 0.3157, 0.8149], ["O", 0.1337, 0.0012, 0.7264], ["O", 0.8346, 0.8126, 0.9038], ["Hf", 0.8302, 0.6717, 0.8734], ["O", 0.2349, 0.7279, 0.7862], ["O", 0.3606, 0.2931, 0.8354], ["O", 0.9838, 0.9901, 0.9629], ["Ti", 0.665, 0.6663, 0.7359], ["O", 0.3329, 0.6764, 0.9632], ["O", 0.8273, 0.1455, 0.6731], ["Ti", 0.5051, 0.311, 0.7004], ["O", 0.2005, 0.4144, 0.7306], ["O", 0.4712, 0.9936, 0.9629], ["O", 0.6772, 0.3546, 0.6741], ["O", 0.5667, 0.3655, 0.7908], ["O", 0.8498, 0.663, 0.9612], ["Hf", 0.5087, 0.0391, 0.8761], ["O", 0.4672, 0.9519, 0.6708], ["O", 0.1774, 0.357, 0.9625], ["O", 0.7921, 0.9889, 0.8055], ["O", 0.9779, 0.4956, 0.9613], ["Hf", 0.4096, 0.6591, 0.8608], ["O", 0.8332, 0.3151, 0.9081], ["O", 0.3819, 0.9474, 0.7245], ["O", 0.365, 0.4466, 0.7862], ["Hf", 0.4858, 0.8305, 0.9372], ["O", 0.6608, 0.8486, 0.673], ["Hf", 0.8953, 0.3624, 0.7791], ["O", 0.147, 0.8559, 0.6726], ["O", 0.8572, 0.6754, 0.673], ["O", 0.8127, 0.8303, 0.7193], ["O", 0.6519, 0.8451, 0.9622], ["O", 0.5043, 0.5065, 0.9602], ["Ti", 0.3273, 0.0233, 0.9338], ["O", 0.1677, 0.8599, 0.9608], ["O", 0.6326, 0.015, 0.9109], ["O", 0.7085, 0.6799, 0.7773], ["Ti", 0.442, 0.8353, 0.7037], ["O", 0.8312, 0.0972, 0.873], ["O", 0.6627, 0.2113, 0.852], ["Ti", 0.3234, 0.4828, 0.6981], ["O", 0.3493, 0.6547, 0.6738], ["O", 0.1664, 0.5255, 0.9015], ["Hf", 0.8775, 0.701, 0.8027], ["O", 0.5435, 0.5617, 0.8669], ["O", 0.0015, 0.7104, 0.7256], ["Hf", 0.5224, 0.5128, 0.9143], ["O", 0.6847, 0.3537, 0.9616], ["O", 0.9747, 0.9883, 0.6725], ["O", 0.3549, 0.3096, 0.7248], ["O", 0.737, 0.5568, 0.834], ["O", 0.4408, 0.1625, 0.9012], ["O", 0.2582, 0.4725, 0.8451], ["Ti", 0.8941, 0.0241, 0.8422], ["O", 0.4714, 0.6754, 0.9071], ["O", 0.9829, 0.6652, 0.9064], ["O", 0.7046, 0.5054, 0.9065]]}, "structure_after_r2scan": {"lattice_angstrom": [[9.228, 5.328, 0.0], [-9.228, 5.328, 0.0], [0.0, 0.0, 43.156]], "sites_fractional": [["Si", 0.001, 0.4989, 0.6353], ["Si", 0.1648, 0.8363, 0.6352], ["Si", 0.9962, 0.9972, 0.6345], ["Si", 0.1685, 0.3324, 0.6347], ["Si", 0.3363, 0.6644, 0.6344], ["Si", 0.3408, 0.1664, 0.6352], ["Si", 0.4988, 0.4951, 0.6356], ["Si", 0.6656, 0.8333, 0.6354], ["Si", 0.4959, 0.9918, 0.6339], ["Si", 0.6705, 0.3349, 0.6352], ["Si", 0.8377, 0.6667, 0.6355], ["Si", 0.8335, 0.1627, 0.6353], ["C", 0.1689, 0.668, 0.622], ["C", 0.3332, 0.9985, 0.6201], ["C", 0.1688, 0.1643, 0.6221], ["C", 0.3346, 0.4981, 0.62], ["C", 0.5, 0.8293, 0.6193], ["C", 0.5036, 0.3336, 0.6202], ["C", 0.667, 0.6647, 0.6225], ["C", 0.8322, 0.9981, 0.6197], ["C", 0.6657, 0.1643, 0.622], ["C", 0.8353, 0.4996, 0.6202], ["C", 0.9991, 0.8332, 0.6197], ["C", 0.0005, 0.3313, 0.6211], ["Si", 0.1671, 0.6672, 0.5773], ["Si", 0.3329, 0.9997, 0.5766], ["Si", 0.1671, 0.166, 0.5772], ["Si", 0.3338, 0.4999, 0.5765], ["Si", 0.5, 0.8323, 0.5762], ["Si", 0.5009, 0.3337, 0.5767], ["Si", 0.6666, 0.6662, 0.5775], ["Si", 0.8329, 0.9994, 0.5765], ["Si", 0.6664, 0.1663, 0.5772], ["Si", 0.8334, 0.5, 0.5768], ["Si", 0.9996, 0.8332, 0.5765], ["Si", 0.9999, 0.3328, 0.577], ["C", 0.1667, 0.5, 0.5622], ["C", 0.3333, 0.8333, 0.5622], ["C", 0.1667, 1.0, 0.5622], ["C", 0.3333, 0.3333, 0.5622], ["C", 0.5, 0.6667, 0.5622], ["C", 0.5, 0.1667, 0.5622], ["C", 0.6667, 0.5, 0.5622], ["C", 0.8333, 0.8333, 0.5622], ["C", 0.6667, 1.0, 0.5622], ["C", 0.8333, 0.3333, 0.5622], ["C", 0.0, 0.6667, 0.5622], ["C", 0.0, 0.1667, 0.5622], ["Si", 0.1667, 0.5, 0.5183], ["Si", 0.3333, 0.8333, 0.5183], ["Si", 0.1667, 1.0, 0.5183], ["Si", 0.3333, 0.3333, 0.5183], ["Si", 0.5, 0.6667, 0.5183], ["Si", 0.5, 0.1667, 0.5183], ["Si", 0.6667, 0.5, 0.5183], ["Si", 0.8333, 0.8333, 0.5183], ["Si", 0.6667, 1.0, 0.5183], ["Si", 0.8333, 0.3333, 0.5183], ["Si", 0.0, 0.6667, 0.5183], ["Si", 0.0, 0.1667, 0.5183], ["C", 0.1667, 0.6667, 0.5037], ["C", 0.3333, 0.0, 0.5037], ["C", 0.1667, 0.1667, 0.5037], ["C", 0.3333, 0.5, 0.5037], ["C", 0.5, 0.8333, 0.5037], ["C", 0.5, 0.3333, 0.5037], ["C", 0.6667, 0.6667, 0.5037], ["C", 0.8333, 0.0, 0.5037], ["C", 0.6667, 0.1667, 0.5037], ["C", 0.8333, 0.5, 0.5037], ["C", 0.0, 0.8333, 0.5037], ["C", 0.0, 0.3333, 0.5037], ["Si", 0.1667, 0.6667, 0.46], ["Si", 0.3333, 0.0, 0.46], ["Si", 0.1667, 0.1667, 0.46], ["Si", 0.3333, 0.5, 0.46], ["Si", 0.5, 0.8333, 0.46], ["Si", 0.5, 0.3333, 0.46], ["Si", 0.6667, 0.6667, 0.46], ["Si", 0.8333, 0.0, 0.46], ["Si", 0.6667, 0.1667, 0.46], ["Si", 0.8333, 0.5, 0.46], ["Si", 0.0, 0.8333, 0.46], ["Si", 0.0, 0.3333, 0.46], ["C", 1.0, 0.5, 0.4455], ["C", 0.1667, 0.8333, 0.4455], ["C", 0.0, 0.0, 0.4455], ["C", 0.1667, 0.3333, 0.4455], ["C", 0.3333, 0.6667, 0.4455], ["C", 0.3333, 0.1667, 0.4455], ["C", 0.5, 0.5, 0.4455], ["C", 0.6667, 0.8333, 0.4455], ["C", 0.5, 1.0, 0.4455], ["C", 0.6667, 0.3333, 0.4455], ["C", 0.8333, 0.6667, 0.4455], ["C", 0.8333, 0.1667, 0.4455], ["Si", 1.0, 0.5, 0.4016], ["Si", 0.1667, 0.8333, 0.4016], ["Si", 0.0, 0.0, 0.4016], ["Si", 0.1667, 0.3333, 0.4016], ["Si", 0.3333, 0.6667, 0.4016], ["Si", 0.3333, 0.1667, 0.4016], ["Si", 0.5, 0.5, 0.4016], ["Si", 0.6667, 0.8333, 0.4016], ["Si", 0.5, 1.0, 0.4016], ["Si", 0.6667, 0.3333, 0.4016], ["Si", 0.8333, 0.6667, 0.4016], ["Si", 0.8333, 0.1667, 0.4016], ["C", 0.1667, 0.6667, 0.387], ["C", 0.3333, 0.0, 0.387], ["C", 0.1667, 0.1667, 0.387], ["C", 0.3333, 0.5, 0.387], ["C", 0.5, 0.8333, 0.387], ["C", 0.5, 0.3333, 0.387], ["C", 0.6667, 0.6667, 0.387], ["C", 0.8333, 0.0, 0.387], ["C", 0.6667, 0.1667, 0.387], ["C", 0.8333, 0.5, 0.387], ["C", 0.0, 0.8333, 0.387], ["C", 0.0, 0.3333, 0.387], ["H", 0.1667, 0.6667, 0.3622], ["H", 0.3333, 0.0, 0.3622], ["H", 0.1667, 0.1667, 0.3622], ["H", 0.3333, 0.5, 0.3622], ["H", 0.5, 0.8333, 0.3622], ["H", 0.5, 0.3333, 0.3622], ["H", 0.6667, 0.6667, 0.3622], ["H", 0.8333, 0.0, 0.3622], ["H", 0.6667, 0.1667, 0.3622], ["H", 0.8333, 0.5, 0.3622], ["H", 0.0, 0.8333, 0.3622], ["H", 0.0, 0.3333, 0.3622], ["Si", 0.997, 0.5, 0.9997], ["Si", 0.1663, 0.8374, 0.9995], ["Si", 0.9963, 0.9995, 0.0003], ["Si", 0.1677, 0.3365, 0.0006], ["Si", 0.3312, 0.6674, 0.0006], ["Si", 0.3335, 0.1672, 0.0001], ["Si", 0.5003, 0.5026, 0.9984], ["Si", 0.6648, 0.8359, 0.9997], ["Si", 0.4947, 0.0002, 0.001], ["Si", 0.6674, 0.3357, 0.0002], ["Si", 0.8345, 0.6657, 0.9997], ["Si", 0.8323, 0.1659, 0.0003], ["C", 0.1638, 0.6679, 0.0136], ["C", 0.3309, 0.001, 0.0155], ["C", 0.1658, 0.1676, 0.0137], ["C", 0.3346, 0.5019, 0.0145], ["C", 0.4983, 0.8348, 0.0151], ["C", 0.5, 0.3355, 0.0136], ["C", 0.6675, 0.6684, 0.0131], ["C", 0.8317, 0.0007, 0.0148], ["C", 0.665, 0.1672, 0.0138], ["C", 0.8324, 0.5002, 0.0152], ["C", 0.9991, 0.8337, 0.0145], ["C", 0.9992, 0.3342, 0.0141], ["Si", 0.1658, 0.667, 0.0579], ["Si", 0.3325, 0.9997, 0.0586], ["Si", 0.1665, 0.1666, 0.058], ["Si", 0.3341, 0.5004, 0.0582], ["Si", 0.4997, 0.8336, 0.0584], ["Si", 0.5, 0.3339, 0.0579], ["Si", 0.6668, 0.6669, 0.0576], ["Si", 0.8328, 0.9999, 0.0583], ["Si", 0.6663, 0.1666, 0.0581], ["Si", 0.8332, 0.5001, 0.0585], ["Si", 0.9998, 0.833, 0.0582], ["Si", 0.9998, 0.3335, 0.0581], ["C", 0.1667, 0.5, 0.0728], ["C", 0.3333, 0.8333, 0.0728], ["C", 0.1667, 1.0, 0.0728], ["C", 0.3333, 0.3333, 0.0728], ["C", 0.5, 0.6667, 0.0728], ["C", 0.5, 0.1667, 0.0728], ["C", 0.6667, 0.5, 0.0728], ["C", 0.8333, 0.8333, 0.0728], ["C", 0.6667, 1.0, 0.0728], ["C", 0.8333, 0.3333, 0.0728], ["C", 0.0, 0.6667, 0.0728], ["C", 0.0, 0.1667, 0.0728], ["Si", 0.1667, 0.5, 0.1167], ["Si", 0.3333, 0.8333, 0.1167], ["Si", 0.1667, 1.0, 0.1167], ["Si", 0.3333, 0.3333, 0.1167], ["Si", 0.5, 0.6667, 0.1167], ["Si", 0.5, 0.1667, 0.1167], ["Si", 0.6667, 0.5, 0.1167], ["Si", 0.8333, 0.8333, 0.1167], ["Si", 0.6667, 1.0, 0.1167], ["Si", 0.8333, 0.3333, 0.1167], ["Si", 0.0, 0.6667, 0.1167], ["Si", 0.0, 0.1667, 0.1167], ["C", 0.1667, 0.6667, 0.1313], ["C", 0.3333, 0.0, 0.1313], ["C", 0.1667, 0.1667, 0.1313], ["C", 0.3333, 0.5, 0.1313], ["C", 0.5, 0.8333, 0.1313], ["C", 0.5, 0.3333, 0.1313], ["C", 0.6667, 0.6667, 0.1313], ["C", 0.8333, 0.0, 0.1313], ["C", 0.6667, 0.1667, 0.1313], ["C", 0.8333, 0.5, 0.1313], ["C", 0.0, 0.8333, 0.1313], ["C", 0.0, 0.3333, 0.1313], ["Si", 0.1667, 0.6667, 0.175], ["Si", 0.3333, 0.0, 0.175], ["Si", 0.1667, 0.1667, 0.175], ["Si", 0.3333, 0.5, 0.175], ["Si", 0.5, 0.8333, 0.175], ["Si", 0.5, 0.3333, 0.175], ["Si", 0.6667, 0.6667, 0.175], ["Si", 0.8333, 0.0, 0.175], ["Si", 0.6667, 0.1667, 0.175], ["Si", 0.8333, 0.5, 0.175], ["Si", 0.0, 0.8333, 0.175], ["Si", 0.0, 0.3333, 0.175], ["C", 1.0, 0.5, 0.1895], ["C", 0.1667, 0.8333, 0.1895], ["C", 0.0, 0.0, 0.1895], ["C", 0.1667, 0.3333, 0.1895], ["C", 0.3333, 0.6667, 0.1895], ["C", 0.3333, 0.1667, 0.1895], ["C", 0.5, 0.5, 0.1895], ["C", 0.6667, 0.8333, 0.1895], ["C", 0.5, 1.0, 0.1895], ["C", 0.6667, 0.3333, 0.1895], ["C", 0.8333, 0.6667, 0.1895], ["C", 0.8333, 0.1667, 0.1895], ["Si", 1.0, 0.5, 0.2334], ["Si", 0.1667, 0.8333, 0.2334], ["Si", 0.0, 0.0, 0.2334], ["Si", 0.1667, 0.3333, 0.2334], ["Si", 0.3333, 0.6667, 0.2334], ["Si", 0.3333, 0.1667, 0.2334], ["Si", 0.5, 0.5, 0.2334], ["Si", 0.6667, 0.8333, 0.2334], ["Si", 0.5, 1.0, 0.2334], ["Si", 0.6667, 0.3333, 0.2334], ["Si", 0.8333, 0.6667, 0.2334], ["Si", 0.8333, 0.1667, 0.2334], ["C", 0.1667, 0.6667, 0.248], ["C", 0.3333, 0.0, 0.248], ["C", 0.1667, 0.1667, 0.248], ["C", 0.3333, 0.5, 0.248], ["C", 0.5, 0.8333, 0.248], ["C", 0.5, 0.3333, 0.248], ["C", 0.6667, 0.6667, 0.248], ["C", 0.8333, 0.0, 0.248], ["C", 0.6667, 0.1667, 0.248], ["C", 0.8333, 0.5, 0.248], ["C", 0.0, 0.8333, 0.248], ["C", 0.0, 0.3333, 0.248], ["H", 0.1667, 0.6667, 0.2728], ["H", 0.3333, 0.0, 0.2728], ["H", 0.1667, 0.1667, 0.2728], ["H", 0.3333, 0.5, 0.2728], ["H", 0.5, 0.8333, 0.2728], ["H", 0.5, 0.3333, 0.2728], ["H", 0.6667, 0.6667, 0.2728], ["H", 0.8333, 0.0, 0.2728], ["H", 0.6667, 0.1667, 0.2728], ["H", 0.8333, 0.5, 0.2728], ["H", 0.0, 0.8333, 0.2728], ["H", 0.0, 0.3333, 0.2728], ["O", 0.3298, 0.0158, 0.8501], ["O", 0.5352, 0.6875, 0.8191], ["Ti", 0.1399, 0.1802, 0.7357], ["O", 0.3269, 0.3413, 0.9035], ["Ti", 0.0108, 0.8551, 0.6986], ["O", 0.3614, 0.8844, 0.9089], ["O", 0.3396, 0.1564, 0.9622], ["O", 0.2578, 0.7146, 0.8552], ["O", 0.2688, 0.6849, 0.7283], ["O", 0.8582, 0.8309, 0.8416], ["O", 0.9098, 0.5317, 0.7889], ["Ti", 0.8065, 0.002, 0.7001], ["O", 0.3739, 0.0212, 0.7784], ["O", 0.1146, 0.419, 0.7834], ["Ti", 0.0944, 0.6094, 0.88], ["O", 0.8876, 0.3834, 0.7346], ["O", 0.9941, 0.4972, 0.6727], ["O", 0.0894, 0.8451, 0.7887], ["O", 0.4798, 0.4722, 0.6742], ["Hf", 0.2047, 0.8221, 0.7499], ["O", 0.8304, 0.1609, 0.9622], ["O", 0.1847, 0.346, 0.6726], ["Hf", 0.3021, 0.5791, 0.764], ["O", 0.9543, 0.2507, 0.8248], ["O", 0.1038, 0.1251, 0.8457], ["O", 0.3768, 0.1775, 0.6726], ["Hf", 0.8663, 0.5064, 0.7041], ["O", 0.952, 0.4681, 0.8585], ["O", 0.9539, 0.12, 0.7289], ["Hf", 0.9861, 0.8438, 0.9343], ["O", 0.672, 0.5023, 0.7207], ["Hf", 0.4058, 0.2222, 0.7682], ["Ti", 0.8289, 0.4614, 0.9356], ["Hf", 0.2199, 0.8366, 0.8229], ["O", 0.167, 0.9969, 0.9088], ["O", 0.0244, 0.1986, 0.9123], ["Ti", 0.6076, 0.8768, 0.8082], ["O", 0.5229, 0.8927, 0.8454], ["Ti", 0.8275, 0.1403, 0.9211], ["O", 0.484, 0.6358, 0.7288], ["Ti", 0.8525, 0.2696, 0.8588], ["O", 0.6387, 0.9755, 0.7218], ["Ti", 0.5569, 0.0461, 0.754], ["O", 0.0303, 0.7348, 0.8459], ["O", 0.514, 0.8625, 0.7731], ["Hf", 0.5361, 0.4839, 0.8202], ["O", 0.1857, 0.1822, 0.7764], ["O", 0.7024, 0.1624, 0.7784], ["O", 0.5394, 0.2105, 0.7337], ["Ti", 0.1751, 0.3637, 0.9219], ["Hf", 0.2798, 0.1561, 0.8734], ["Hf", 0.1833, 0.3169, 0.8157], ["O", 0.1372, 0.9986, 0.7269], ["O", 0.8338, 0.8056, 0.9039], ["Hf", 0.829, 0.6645, 0.8734], ["O", 0.2423, 0.7181, 0.7872], ["O", 0.3691, 0.2952, 0.8368], ["O", 0.9831, 0.9851, 0.9627], ["Ti", 0.6705, 0.6615, 0.7355], ["O", 0.3338, 0.6746, 0.9632], ["O", 0.8326, 0.1451, 0.673], ["Ti", 0.5076, 0.305, 0.7006], ["O", 0.2109, 0.4073, 0.7309], ["O", 0.4726, 0.9911, 0.9628], ["O", 0.6793, 0.3516, 0.6739], ["O", 0.5676, 0.3572, 0.7908], ["O", 0.851, 0.6597, 0.9614], ["Hf", 0.5101, 0.0374, 0.8765], ["O", 0.4723, 0.9549, 0.6708], ["O", 0.1764, 0.3502, 0.9629], ["O", 0.7994, 0.9837, 0.8053], ["O", 0.9783, 0.4924, 0.9616], ["Hf", 0.4249, 0.6639, 0.8602], ["O", 0.8342, 0.3075, 0.9086], ["O", 0.3867, 0.9403, 0.7246], ["O", 0.3743, 0.4557, 0.7878], ["Hf", 0.4863, 0.8261, 0.9373], ["O", 0.66, 0.8466, 0.6732], ["Hf", 0.8999, 0.3527, 0.7782], ["O", 0.1499, 0.8553, 0.6726], ["O", 0.8604, 0.673, 0.6733], ["O", 0.8186, 0.8267, 0.7191], ["O", 0.653, 0.8433, 0.9622], ["O", 0.5044, 0.505, 0.9603], ["Ti", 0.3287, 0.0203, 0.9346], ["O", 0.1686, 0.8574, 0.9609], ["O", 0.6352, 0.0097, 0.9101], ["O", 0.7174, 0.6702, 0.7765], ["Ti", 0.4518, 0.8355, 0.7023], ["O", 0.835, 0.0871, 0.8726], ["O", 0.668, 0.2052, 0.852], ["Ti", 0.3257, 0.485, 0.6971], ["O", 0.352, 0.6561, 0.6732], ["O", 0.1581, 0.5126, 0.904], ["Hf", 0.8856, 0.6925, 0.8024], ["O", 0.5597, 0.5662, 0.8674], ["O", 0.0073, 0.706, 0.7258], ["Hf", 0.5258, 0.5104, 0.9147], ["O", 0.6843, 0.3497, 0.9618], ["O", 0.9737, 0.9844, 0.6728], ["O", 0.3593, 0.2956, 0.7261], ["O", 0.7442, 0.5504, 0.8334], ["O", 0.4443, 0.1597, 0.9015], ["O", 0.2706, 0.4768, 0.8454], ["Ti", 0.9028, 0.0193, 0.8418], ["O", 0.4707, 0.6707, 0.9069], ["O", 0.9814, 0.6579, 0.9064], ["O", 0.705, 0.4976, 0.9069]]}, "definitions": "The barrier for holes is the channel's valence edge less the insulator's, and that for electrons is the insulator's conduction edge less the channel's. By our own rule, the glass's valence edge passes over one filled level for every 20 anions, which in oxides usually puts it 0.2 to 0.7 eV under the highest, and with nitrogen can put it further. Its conduction edge passes over up to as many empty levels that are spread over fewer than ten atoms.", "run_times": ["r²SCAN and HSE06 on the channel's crystal (8 atoms): 8 s on 16 vCPUs (Intel Xeon).", "melt, quench and vibrations of the glass with PET-MAD, 6 runs (102 atoms): 2,140 to 2,190 s each on 4 vCPUs (AMD EPYC).", "r²SCAN relaxation of the glass in the DFT code, 6 runs (102 atoms): 198 to 529 s each on 16 vCPUs (AMD EPYC, Intel Xeon).", "levels of the glass in the DFT code, once with HSE06 and twice with dielectric-dependent PBE0, 6 runs (102 atoms): 435 to 1,007 s each on 16 vCPUs (AMD EPYC, Intel Xeon).", "melt and quench of the insulator on the channel with PET-MAD, 10 runs (276 atoms): 799 to 1,924 s each on 16 vCPUs (AMD EPYC, Intel Xeon).", "r²SCAN relaxation of the stack in the DFT code, 10 runs (372 atoms): 193 to 363 s each on 16 vCPUs (AMD EPYC, Intel Xeon)."]}